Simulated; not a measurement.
{"formula": "Ca2GdMoO6", "space_group": "P2_1/c", "property": "Mössbauer parameters", "of": {"nucleus": "155Gd"}, "method": {"name": "r²SCAN", "program": "dft", "known_error": "In our tests its isomer shifts missed 17 measured ones by 0.02 mm/s on average, of a range of 0.7."}, "notes": ["The parameters are for atoms at rest. Velocities are for the γ ray of 86.5 keV. They are calculated without the U, on the structure and in the magnetic order that r²SCAN+U gave. The coupling is eQVzz, for the ground level's tabulated quadrupole moment Q of +1270 mb (Stone, IAEA, INDC(NDS)-0833, 2021).", "The isomer shift is against a source in SmPd₃, from the density at the nucleus by a straight line that is fitted to the measured shifts of 17 sites. Thirteen of those sites are in closely related silicides, and none is in an oxide. In our tests on three metals, Vzz was 0.4 to 1.6 times the measured one.", "Spin–orbit coupling is left out, which can move the gradients at and beside Gd. In our tests it moved some heavy elements' by next to nothing, and Bi's in Bi₂Se₃ by over half.", "The gradients are those of the magnetic state, whose order, uneven filling of the orbitals or slight distortion can give a site a gradient or an asymmetry that the structure's symmetry forbids.", "Where the asymmetry is near 1, the signs and Vzz's axis say little.", "The remaining notes are on the crystal's structure and ground state.", "The gap in r²SCAN+U may be too narrow, but a U on Mo or W can also open a gap in a crystal that is really a metal.", "r²SCAN+U can choose the wrong magnetic order, or give one to a crystal that really has none."], "caution": "Some of these results are doubtful; see the notes after them.", "structure": {"cell": {"a": 5.57, "b": 5.835, "c": 9.766, "beta": 123.99}, "sites": [["Ca", "4e", 0.2609, 0.0569, 0.7489], ["Gd", "2a", 0, 0, 0], ["Mo", "2d", 0.5, 0, 0.5], ["O", "4e", 0.1517, 0.0546, 0.2679], ["O", "4e", 0.2687, 0.6732, 0.0516], ["O", "4e", 0.393, 0.2117, 0.0687]], "relaxed_in": "r²SCAN+U (U = 2.7 eV on Mo)", "starting_structure": "a guess, made by putting other elements into a known structure and scaling its cell"}, "values": {"sites": {"Gd": {"isomer_shift_mm_per_s": 0.44, "quadrupole_coupling_mm_per_s": 4.15, "Vzz_1e21_V_per_m2": 9.43, "asymmetry": 0.98}}}, "ground_state": {"method": "r²SCAN+U", "program": "dft", "energy_above_hull_meV_per_atom": 42, "magnetic_order": "ferromagnetic", "kind_of_order_is_decided_in_this_method": false}, "notes_on_the_results": {"notes": ["At Gd the asymmetry is so near 1 that the quadrupole coupling and Vzz have no sign.", "No hyperfine field is given, since in our tests at Eu and Gd its contact part was 3 to 8 times the whole measured field.", "By the DFT code in r²SCAN the crystal is a metal, with moments of up to 6.84 μB, so these values are of another state than the DFT code's in r²SCAN+U.", "The remaining notes are on the crystal's structure and ground state.", "The magnetic order is undecided, since the lowest states are too close to rank with confidence.", "The gap depends on the order: in r²SCAN+U and on the same k-points, another state, with opposed spins and no net moment, has a gap that is 0.47 eV wider.", "The electrons with a U may settle in several states, and this is the lowest that a search found in this cell."]}, "run_times": {"this_property": ["r²SCAN single point (20 atoms, 36 k-points, spin-polarised): 95 s on 4 vCPUs (Intel Xeon).", "r²SCAN single point (20 atoms, 350 k-points, spin-polarised): 3.1 min on 16 vCPUs (Intel Xeon).", "r²SCAN single point with electric field gradients, 2 runs (20 atoms, spin-polarised): 3.3 min (350 k-points) and 7.0 min (756 k-points) on 16 vCPUs (Intel Xeon).", "Together these used 3.7 vCPU-hours."]}}